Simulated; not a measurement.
{"formula": "La2ZnSnO6", "space_group": "R-3", "property": "Bader charges", "method": {"name": "r²SCAN, with Bader's analysis of the density", "program": "our DFT code", "known_error": "In our tests on over 100 crystals, our DFT code's and VASP's mean charges of an element differed by 0.01 e in the median, and by about 0.3 e at most, in perchlorates, where our DFT code's match a calculation with all the electrons."}, "notes": ["A Bader charge is not an oxidation state: in a salt it's usually smaller, and in an alloy it also counts how the atoms share the space.", "Our own script averages the atoms' charges, and gives any maximum of the density on a bond between two like atoms of a non-metal or metalloid to those atoms.", "The values leave out spin–orbit coupling.", "The remaining notes are on the crystal's structure and ground state.", "The gap in r²SCAN is typically 20 to 30% too narrow, by our tests."], "structure": {"cell": {"a": 5.743, "c": 13.698}, "sites": [["La", "6c", 0, 0, 0.2499], ["Zn", "3a", 0, 0, 0], ["Sn", "3b", 0, 0, 0.5], ["O", "18f", 0.0057, 0.4165, 0.2503]], "relaxed_in": "r²SCAN", "starting_structure": "a calculated one from the Alexandria database"}, "values": {"mean_charges_e": {"La": 2.15, "Zn": 1.38, "Sn": 2.52, "O": -1.37}, "mean_basin_volumes_Å3": {"La": 18.2, "Zn": 8.4, "Sn": 9.4, "O": 12.7}}, "ground_state": {"method": "r²SCAN", "program": "our DFT code", "energy_above_hull_meV_per_atom": 38, "magnetic_order": "none"}, "run_times": {"this_property": ["Our DFT code, r²SCAN single point with Bader charges (10 atoms, 7×7×7 k-mesh): 17 s on 4 vCPUs (AMD EPYC)."]}}